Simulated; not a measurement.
{"formula": "NbVFe2", "space_group": "P4/mmm", "property": "Bader charges", "method": {"name": "r²SCAN, with Bader's analysis of the density", "program": "our DFT code", "known_error": "In our tests on over 100 crystals, our DFT code's and VASP's mean charges of an element differed by 0.01 e in the median, and by about 0.3 e at most, in perchlorates, where our DFT code's match a calculation with all the electrons."}, "notes": ["A Bader charge is not an oxidation state: in a salt it's usually smaller, and in an alloy it also counts how the atoms share the space.", "Our own script averages the atoms' charges, and gives any maximum of the density on a bond between two like atoms of a non-metal or metalloid to those atoms.", "Electrons between the atoms, as in an electride, count as an atom's unless the density has a maximum there.", "The remaining notes are on the crystal's structure and ground state.", "r²SCAN puts the magnetic metals Cr, Fe and Co too low in energy beside many of their compounds, so one that has been made can seem unstable, most of all where that element is among its competing phases.", "r²SCAN can give a metal moments that are too large, or that the real one lacks, and can choose the wrong order."], "structure": {"cell": {"a": 2.959, "c": 6.239}, "sites": [["Nb", "1a", 0, 0, 0], ["V", "1b", 0, 0, 0.5], ["Fe", "2h", 0.5, 0.5, 0.2742]], "relaxed_in": "r²SCAN", "starting_structure": "a calculated one from the Alexandria database"}, "values": {"mean_charges_e": {"Nb": 0.68, "V": 0.8, "Fe": -0.74}, "mean_basin_volumes_Å3": {"Nb": 15.0, "V": 10.7, "Fe": 14.5}}, "ground_state": {"method": "r²SCAN", "program": "our DFT code", "energy_above_hull_meV_per_atom": 103, "magnetic_order": "ferrimagnetic"}, "run_times": {"this_property": ["Our DFT code, r²SCAN single point with Bader charges (4 atoms, 3,872 k-points, spin-polarised): 2.4 min on 4 vCPUs (Intel Xeon)."]}}